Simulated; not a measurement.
{"material": "an amorphous solid of 24.0% Y₂O₃, 21.0% Al₂O₃, 55.0% SiO₂ by moles", "nominal_atomic_percent": {"Al": 10.77, "O": 62.82, "Si": 14.1, "Y": 12.31}, "how_its_cells_were_made": "The learned potential PET-MAD-S 1.6 cooled 6 melts of about 100 atoms (starting temperature 3700 to 4200 K) at 80 to 93 K/ps, with its pressure corrected to DFT's, to 45% of their starting temperature, and then to 300 K in a few ps. VASP, in r²SCAN+rVV10 without spin, then relaxed each glass's atoms and volume at 0 K. Springs kept the hot anions from pairing. So fast a quench leaves more disorder than a real glass has, and the composition may really crystallise or unmix.", "cell": "Number 6 of 6. One cell's values scatter about the glass's.", "atoms_in_the_cell": {"Al": 11, "O": 64, "Si": 14, "Y": 13}, "structure": {"method": "A learned potential's quench, last relaxed in r²SCAN+rVV10 by our DFT code.", "cubic_cell_side_angstrom": 11.188, "positions_angstrom": {"Al": [[6.34, 10.9, 1.92], [8.16, 4.25, 5.17], [4.8, 0.2, 10.83], [10.76, 9.24, 10.03], [4.49, 8.92, 1.38], [5.34, 2.74, 0.68], [8.12, 6.41, 11.17], [1.41, 9.31, 4.44], [5.06, 9.65, 4.41], [0.8, 1.19, 4.53], [8.53, 6.58, 2.75]], "O": [[0.3, 6.26, 4.8], [0.55, 10.65, 10.25], [9.04, 9.3, 10.56], [8.42, 7.79, 8.01], [10.03, 2.44, 9.98], [6.17, 4.03, 11.03], [9.41, 1.39, 7.73], [5.42, 10.83, 9.26], [10.62, 9.41, 8.27], [2.06, 6.24, 6.85], [7.93, 10.15, 1.89], [6.09, 1.66, 7.53], [10.37, 9.68, 1.62], [0.41, 10.72, 4.06], [9.39, 3.34, 5.97], [5.42, 2.91, 2.56], [6.88, 9.69, 4.78], [2.58, 1.41, 4.53], [2.77, 8.87, 0.9], [6.73, 0.76, 3.39], [3.41, 7.85, 9.73], [6.62, 6.87, 10.42], [9.54, 6.0, 10.26], [1.25, 2.04, 8.94], [8.11, 5.29, 1.38], [1.08, 8.54, 5.95], [0.7, 7.95, 10.61], [9.27, 9.09, 5.95], [6.96, 2.97, 4.75], [4.94, 7.28, 1.85], [7.31, 10.52, 7.66], [4.92, 7.88, 4.58], [3.77, 3.68, 0.9], [0.97, 8.19, 3.18], [4.49, 5.13, 8.99], [1.43, 4.11, 2.29], [0.96, 3.93, 10.54], [3.03, 9.94, 4.47], [4.63, 2.03, 10.18], [10.53, 6.25, 2.23], [5.56, 9.75, 0.28], [11.11, 2.31, 3.57], [9.05, 0.78, 5.17], [8.83, 4.81, 3.61], [6.94, 6.75, 3.58], [4.81, 0.01, 5.4], [10.65, 7.02, 7.16], [4.51, 5.44, 3.66], [9.49, 7.76, 3.79], [10.91, 4.2, 8.18], [0.18, 1.43, 6.16], [3.13, 0.28, 0.25], [5.0, 9.99, 2.69], [1.0, 1.68, 1.29], [7.58, 1.23, 9.6], [8.03, 3.6, 8.63], [2.43, 6.28, 0.33], [7.8, 5.59, 6.22], [10.24, 3.67, 1.46], [5.87, 1.02, 0.85], [5.68, 7.89, 7.5], [2.47, 11.16, 6.8], [8.45, 7.69, 1.25], [7.99, 2.7, 2.25]], "Si": [[5.31, 6.8, 3.4], [8.76, 2.21, 9.02], [2.32, 7.78, 10.93], [8.95, 9.24, 1.0], [6.57, 0.47, 8.52], [0.82, 6.96, 6.19], [11.01, 7.12, 3.5], [3.2, 0.14, 5.4], [6.76, 2.36, 3.25], [8.83, 4.05, 2.15], [9.75, 8.44, 7.31], [9.79, 1.83, 6.18], [0.17, 3.21, 9.32], [0.37, 2.91, 2.16]], "Y": [[4.71, 5.7, 11.13], [2.51, 2.32, 10.84], [3.84, 6.82, 7.86], [6.9, 0.56, 5.72], [3.42, 3.76, 3.07], [1.24, 10.65, 1.1], [7.17, 7.74, 5.88], [6.65, 8.76, 9.23], [5.82, 3.44, 8.95], [9.19, 5.44, 8.07], [0.75, 0.16, 8.03], [9.26, 10.07, 3.95], [0.26, 5.67, 0.36]]}}, "density": {"method": "The volume that VASP's r²SCAN+rVV10 gave after the learned potential's quench.", "known_error": "It was 4% from the measured density (root mean square) in 45 oxide glasses and dense films.", "g_per_cm3": 3.4}, "thermal_conductivity": {"method": "Calculated by the harmonic theory of Allen and Feldman, in r²SCAN+rVV10 without spin, by our plane-wave PAW DFT code. That relaxed the cell's atoms again at its volume, to 0.003 eV/Å, and found its force constants by perturbation theory, at 500 eV and Γ. They were interpolated to 4×4×4 wavevectors, with the long-ranged forces of the Born charges. A mode's diffusivity sums its couplings to the others by the heat flux, and we gave that sum's delta function a Gaussian's standard deviation of 1.3 meV, which is four spacings of the lower half of the modes. The modes have Bose–Einstein statistics, and the structure is frozen at every temperature. Anharmonicity, the long free paths of sound waves, any electrons' heat and a film's interfaces are left out.", "known_error": "It usually reads low, and it failed its check on films. For about 55 bulk oxide glasses at room temperature, it gave a median 0.8 of the measured value, and 0.65 to 1.1 for eight in ten. About a quarter of those were measured as diffusivities, which we multiplied by our own heat capacities. For 19 oxide and nitride films the median was 0.8 too, but that range was 0.5 to 1.6, and it predicted the changes between one laboratory's films no better than assuming none. In–Zn and In–Ga–Zn oxides read 0.45 to 0.75, and no oxide of Hf or Zr could be checked. Other temperatures are nearly unchecked, and the cold values can be much lower still, as Si₃N₄'s was at 100 K.", "at_300_k_w_per_m_k": 0.733, "along_x_y_and_z_at_300_k_w_per_m_k": [0.785, 0.74, 0.673], "by_temperature_w_per_m_k": {"100 K": 0.383, "150 K": 0.52, "200 K": 0.615, "250 K": 0.683, "300 K": 0.733, "400 K": 0.799, "500 K": 0.839, "600 K": 0.865}}, "dielectric_response": {"method": "Perturbation theory in r²SCAN+rVV10 by our DFT code, on a shifted 2×2×2 mesh, with the ions' part from the harmonic modes at Γ. One soft mode can dominate that part in a cell.", "known_error": "These weren't themselves checked against measurements. In 356 oxide cells both constants were a median 2% above those of a method in VASP, whose static constant erred by about 25% against measured oxides. That one was 1.6 to 1.8 times too high for five of nine films with much La or Zr, and only 0.4 to 0.6 of the four highest measured constants, those of Nb₂O₅, SrTa₂O₆, LaLuO₃ and a bismuth borate.", "electronic_dielectric_constant": 2.8, "static_dielectric_constant": 8.81, "mean_born_charges_e": {"Al": 2.7, "O": -1.87, "Si": 3.1, "Y": 3.58}}, "run_times": ["r²SCAN+rVV10 relaxation, perturbation theory with a field and Allen–Feldman sums in our DFT code (102 atoms): 501 s on 16 vCPUs (AMD EPYC)."]}